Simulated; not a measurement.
{"formula": "Cu2MgSiS4", "space_group": "Pmn2_1", "property": "relaxed structure and ground state", "method": {"name": "r²SCAN0", "program": "dft", "in_general": "The crystal is relaxed with density functional theory in a plane-wave PAW code, using r²SCAN0, a hybrid of r²SCAN with a quarter of exact exchange, with spin. DFT starts from a learned potential's guess (PET-MAD or PET-OMat) where that lies near the starting structure, and from the starting structure too where the guess goes far. A few collinear magnetic orders are tried wherever a moment survives, and the relaxation keeps the starting symmetry unless such an order lowers it. All this is at 0 K, for perfectly ordered crystals, without zero-point energy, spin–orbit coupling, a Hubbard U or long-range dispersion forces. Here r²SCAN relaxes each crystal first and searches its magnetic orders. r²SCAN0 then relaxes it again on a coarser k-mesh, and its energy is corrected to the usual mesh by the change that r²SCAN shows between the two. In HSE06, where we tested it, that leaves an error of about 2 meV per atom in an insulator, and up to 20 in a metal. Where both functionals give a crystal no moments and a gap of over 0.15 eV, and r²SCAN shows that the coarser mesh displaces its structure, that is corrected in the same way.", "caveats": ["r²SCAN0 is meant for wide gaps. In our tests, those that it put under 5 eV were 0.8 eV too wide on average."]}, "values": {"volume_Å3_per_atom": 18.75, "density_g_per_cm3": 3.41, "formation_energy_eV_per_atom": -0.957, "band_gap_eV": 4.12, "least_direct_gap_eV": 4.12, "magnetic_order": "none"}, "structure": {"cell": {"a": 7.543, "b": 6.442, "c": 6.175}, "sites": [["Cu", "4b", 0.2474, 0.1768, 0], ["Mg", "2a", 0, 0.3449, 0.4892], ["Si", "2a", 0, 0.6777, 0.9922], ["S", "2a", 0, 0.3633, 0.8871], ["S", "2a", 0, 0.6922, 0.3365], ["S", "4b", 0.2278, 0.8354, 0.8724]], "relaxed_in": "r²SCAN0", "starting_structure": "a measured one from the Crystallography Open Database", "before_relaxation": {"space_group": "Pmn2_1", "cell": {"a": 7.563, "b": 6.448, "c": 6.179}, "sites": [["Cu", "4b", 0.2474, 0.1775, 0], ["Mg", "2a", 0, 0.3456, 0.4927], ["Si", "2a", 0, 0.6773, 0.9934], ["S", "2a", 0, 0.3632, 0.8857], ["S", "2a", 0, 0.6917, 0.3361], ["S", "4b", 0.2286, 0.8357, 0.8725]]}}, "measured": ["Measured at an unlisted temperature: a = 7.563 Å, b = 6.448 Å and c = 6.179 Å (Liu et al., Journal of Solid State Chemistry, 2013; COD 1562593). The relaxed volume is 0.4% smaller. In the measured cell, the relaxed fractional coordinates put every atom within 0.02 Å of its measured place."], "notes_on_the_results": {"notes": ["Relaxed Cu₂MgSiS₄: space group Pmn2_1, 16 atoms in the primitive cell, 18.75 Å³ per atom, 3.41 g/cm³", "Neighbours: Cu has 4 S at 2.31 to 2.34 Å [CuS₄ tetrahedron, angles 104 to 112°]. Mg has 4 S (1 at 2.43, 1 at 2.46 and 2 at 2.47 Å) [MgS₄ tetrahedron]. Si has 4 S at 2.13 Å [SiS₄ tetrahedron]. S1 has 1 Si at 2.13 Å, 2 Cu at 2.33 Å and 1 Mg at 2.46 Å. S2 has 1 Si at 2.13 Å, 2 Cu at 2.32 Å and 1 Mg at 2.43 Å. S3 has 1 Si at 2.13 Å, 2 Cu at 2.31 and 2.34 Å and 1 Mg at 2.47 Å. The shortest Cu–Mg distance is 3.62 Å, Cu–Si 3.71 Å, Cu–Cu 3.73 Å and Mg–Si 3.74 Å.", "Formation energy: −0.957 eV per atom, from fcc Cu (space group Fm-3m), hcp Mg (space group P6_3/mmc), Si (space group Fd-3m) and orthorhombic S₈ (space group Fddd).", "Magnetism: no moments.", "r²SCAN had relaxed the crystal to 18.63 Å³ per atom.", "Band gap (r²SCAN0): 4.12 eV, direct, at Γ. On this structure r²SCAN's gap is 2.26 eV, and direct. r²SCAN0 is meant for wide gaps. In our tests, those that it put under 5 eV were 0.8 eV too wide on average."]}, "run_times": {"this_calculation": ["r²SCAN single point, 4 runs (16 atoms): from 9 s (3×3×3 k-mesh) to 33 s (150 k-points) on 4 vCPUs, summing to 77 s.", "r²SCAN relaxation (16 atoms, 36 k-points, 5 steps): 18 s on 4 vCPUs (Intel Xeon 6975P-C).", "r²SCAN0 relaxation (16 atoms, 3×3×3 k-mesh, 5 steps): 35 s on 16 vCPUs (AMD EPYC).", "r²SCAN single point with band energies (16 atoms, 36 k-points, bands at 72 k-points): 16 s on 16 vCPUs (Intel Xeon).", "r²SCAN single point with band energies (16 atoms, 36 k-points, bands at 4 k-points): 11 s on 4 vCPUs (AMD EPYC).", "r²SCAN0 single point with band energies (16 atoms, 36 k-points, bands at 2 k-points): 39 s on 16 vCPUs (Intel Xeon).", "Together these used 31 vCPU-minutes."]}}